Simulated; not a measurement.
{"formula": "Y2Ti2O7", "space_group": "Fd-3m", "property": "Seebeck coefficient against doping and temperature", "of": {"carriers": "electrons"}, "method": {"name": "Boltzmann equation at a constant relaxation time, on r²SCAN's bands with spin–orbit coupling", "program": "The DFT code and BoltzTraP2 26.3.1", "known_error": "In our only tests with gaps over 1 eV in r²SCAN, on three oxides and TiCoSb, whose gaps reach 2.2 eV, it fell short of all 14 measured coefficients, typically by a third."}, "notes": ["BoltzTraP2 interpolated the bands from 68 k-points that symmetry leaves distinct, and misses further points near the edges by about 3 meV.", "Each mass is that of one parabolic band with as many electrons and the same conductivity or Seebeck coefficient.", "While one sign of carrier conducts, the coefficient depends on how the relaxation time changes with energy, and not on its length. The second set of values has scattering in proportion to the density of states, which in doped crystals missed measurements by more, nearly always falling short, and sometimes had the wrong sign.", "Doping only moves the Fermi level in the static crystal's bands, which is crude at 10²¹ per cm³. Phonon drag and polarons are left out, and whether the crystal can be so doped or so heated isn't calculated.", "The remaining notes are on the crystal's structure and ground state.", "A real form can lie above another if it is made at high pressure or temperature. DFT can also misrank two forms, as r²SCAN puts rutile above anatase, and hcp Co above bcc.", "In a wide-gap oxide of Ti, V, Nb, Ta, Mo or W, the gap in r²SCAN is typically 0 to 15% below the measured edge of absorption, by our tests."], "caution": "Some of these results are doubtful; see the notes after them.", "values": {"net_doping_per_cm3": [1e+18, 1e+19, 1e+20, 1e+21], "seebeck_coefficient_microvolt_per_K": {"300 K": [-563, -366, -188, -100], "600 K": [-731, -534, -342, -185], "900 K": [-825, -627, -430, -245]}, "seebeck_coefficient_with_scattering_by_density_of_states_microvolt_per_K": {"300 K": [-486, -290, -109, 18], "600 K": [-614, -416, -222, -51], "900 K": [-703, -505, -308, -120]}, "conductivity_over_relaxation_time_1e18_per_ohm_m_s": {"300 K": [0.023, 0.22, 2.0, 12], "600 K": [0.011, 0.11, 1.1, 8.3], "900 K": [0.0065, 0.065, 0.64, 5.6]}, "fermi_level_above_the_conduction_band_bottom_eV": {"300 K": [-0.1, -0.04, 0.03, 0.13], "600 K": [-0.3, -0.18, -0.06, 0.07], "900 K": [-0.55, -0.37, -0.19, 0.0]}, "conductivity_mass_in_electron_masses": {"300 K": [1.3, 1.3, 1.4, 2.3], "600 K": [2.5, 2.5, 2.6, 3.4], "900 K": [4.3, 4.3, 4.4, 5.0]}, "seebeck_mass_in_electron_masses": {"300 K": [1.7, 1.7, 1.9, 3.6], "600 K": [3.2, 3.2, 3.3, 4.2], "900 K": [4.3, 4.3, 4.4, 4.7]}, "highest_power_factor_over_relaxation_time_1e10_W_per_m_K2_s": {"300 K": 12, "600 K": 29, "900 K": 34}, "doping_at_that_power_factor_per_cm3": {"300 K": 1e+21, "600 K": 1e+21, "900 K": 1e+21}, "seebeck_coefficient_at_that_power_factor_microvolt_per_K": {"300 K": -100, "600 K": -185, "900 K": -245}, "gap_of_these_bands_eV": 3.28}, "structure": {"origin_choice": 2, "cell": {"a": 10.095}, "sites": [["Y", "16c", 0, 0, 0], ["Ti", "16d", 0.5, 0.5, 0.5], ["O", "8a", 0.125, 0.125, 0.125], ["O", "48f", 0.4204, 0.125, 0.125]], "relaxed_in": "r²SCAN", "starting_structure": "a measured one from the Crystallography Open Database"}, "ground_state": {"method": "r²SCAN", "program": "dft", "energy_above_hull_meV_per_atom": 9, "magnetic_order": "none"}, "notes_on_the_results": {"notes": ["The bands have a gap of 3.28 eV, against a gap of 3.28 eV without spin–orbit coupling.", "Within 0.3 eV of their bottom, the conduction bands have minima at Γ (one valley, shared by 2 bands), at Γ (one valley, 0.16 eV higher), at Γ (one valley, shared by 3 bands, 0.19 eV higher) and at a point near k = (0.64, 0.5, 0.36) (4 valleys, 0.29 eV higher). Here k is in the reciprocal axes of the conventional cell. Valleys with a barrier of under 15 meV between them count as one.", "The highest power factor is sought among the dopings of 10¹⁷ to 10²¹ per cm³ that give the coefficient the carriers' own sign, and leave the Fermi level within 0.5 eV of the gap. At 300, 600 and 900 K it is still rising at one of those limits.", "The remaining notes are on the crystal's structure and ground state.", "The crystal lies 9 meV per atom above another structure of this formula, one built by analogy with a form of Nd₂Ti₂O₇, in space group P2_1."]}, "run_times": {"this_property": ["r²SCAN+SOC single point with band energies, 3 runs (22 atoms, 4×4×4 k-mesh): from 32 s (bands at 16 k-points) to 1.8 min (bands at 68 k-points) on 16 vCPUs (AMD EPYC), summing to 3.0 min.", "BoltzTraP2, band interpolation and Boltzmann transport (22 atoms, 23 bands, 68 irreducible k-points): 10 s on 4 vCPUs (AMD EPYC).", "BoltzTraP2, band interpolation and search for valleys (22 atoms, 23 bands, 68 irreducible k-points): 3 s on 4 vCPUs (AMD EPYC).", "Together these used 49 vCPU-minutes."]}}